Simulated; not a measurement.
{"formula": "HgMnI3", "space_group": "P-1", "property": "refractive index and optical absorption", "method": {"name": "r²SCAN+U+rVV10 by independent particles, moved to HSE06's gap, without excitons, local fields, phonons or spin–orbit coupling", "program": "dft", "known_error": "We have no test on magnets, and in our tests on 54 other crystals with direct gaps over 1.2 eV, it missed the refractive index measured below the gap by 3% on average."}, "notes": ["The onsets share the error of HSE06's gap. We have no test on such magnets, and in our tests on 44 magnetic insulators of 3d metals HSE06 missed the measured gap by 0.7 eV on average.", "The remaining notes are on the crystal's structure and ground state.", "In our tests on five chlorides and bromides, the gap in r²SCAN with a U was up to 1.5 eV too narrow.", "r²SCAN+U+rVV10 can choose the wrong magnetic order, or give one to a crystal that really has none."], "caution": "Some of these results are doubtful; see the notes after them.", "values": {"refractive_index_at_long_wavelengths": 2.25, "electronic_permittivity": 5.06, "refractive_index_at_589_nm": 2.46, "refractive_index_at_589_nm_by_polarisation": {"at 33° from b": 2.14, "at 60° from a": 2.39, "at 44° from c": 2.8}, "birefringence_at_long_wavelengths": 0.405, "birefringence_at_589_nm": 0.661, "abbe_number": 5.2, "onset_of_direct_absorption_at_1_per_μm_eV": 2.77, "onset_above_band_gap_eV": 0.08, "onset_of_direct_absorption_at_10_per_μm_eV": 2.8, "direct_absorption_at_589_nm_per_μm": 0, "efficiency_of_an_ideal_solar_cell_0.5_μm_thick_by_direct_absorption_percent": 7.4}, "structure": {"cell": {"a": 6.686, "b": 7.861, "c": 7.945, "alpha": 92.08, "beta": 90.79, "gamma": 114.28}, "sites": [["Hg", "2i", 0.1345, 0.4961, 0.1193], ["Mn", "2i", 0.3608, 0.0325, 0.8175], ["I", "2i", 0.1074, 0.7593, 0.6003], ["I", "2i", 0.2468, 0.0023, 0.1498], ["I", "2i", 0.4414, 0.3884, 0.7349]], "relaxed_in": "r²SCAN+U+rVV10 (U = 1.7 eV on Mn)", "starting_structure": "a calculated one from the Alexandria database"}, "ground_state": {"method": "r²SCAN+U+rVV10", "program": "dft", "energy_above_hull_meV_per_atom": 65, "magnetic_order": "antiferromagnetic"}, "notes_on_the_results": {"notes": ["Every transition is moved up by 0.53 eV, which makes the least direct gap 2.77 eV, as in HSE06. The band gap in HSE06 is 2.69 eV, and without phonons nothing is absorbed between the two.", "The transition across r²SCAN+U+rVV10's least direct gap is allowed: its Kane energy 2|p|²/m is 1.28 eV, as a mean over polarisations.", "Some polarisation reaches 1 per μm at 2.77 eV, and at 2.97 eV all of them do, a spread of 0.20 eV. The first polarisation lies at 34° from c and the last at 34° from b, 89° apart.", "Up to 10 eV, the mean ε₂, smoothed by 0.1 eV, has peaks of 5.0 at 3.1 eV, 5.4 at 5.6 eV and 5.6 at 7.3 eV.", "Sunlight (AM1.5G) offers 4.1 mA/cm² above the band gap of 2.69 eV, of which a film 500 nm thick on a mirror, with no reflection at its front, absorbs 3.4 by direct transitions. With only the radiative loss of a perfect absorber with that gap, a film's efficiency would be 7.4%.", "In a magnet one shift for all transitions is crude, and those within an ion's own shell, which colour many such crystals, are missing. Local fields would lower the index and the absorption most for light polarised perpendicular to its chains. If p, d or f levels of Hg and I form a band edge, spin–orbit coupling mixes them, which can shrink the spread between polarisations.", "Spin–orbit coupling, which is left out, narrows the band gap by an estimated 0.07 eV, and may move the onsets by as much. The Abbe number would be lower, with the edge so near to blue light.", "The remaining notes are on the crystal's structure and ground state.", "The crystal's relaxation moved far from the starting structure.", "The crystal's relaxation began in space group P1 with 10 atoms in the primitive cell, and ended within 0.03 Å of the higher symmetry of space group P-1."]}, "run_times": {"this_property": ["HSE06 single point with band energies (20 atoms, 12 k-points, bands at 7 k-points, spin-polarised): 88 s on 32 vCPUs (AMD EPYC).", "r²SCAN+U+rVV10 single point with independent-particle optics (20 atoms, 60 k-points, 320 bands, k·p interpolation between the k-points, spin-polarised): 8.0 min on 16 vCPUs (Intel Xeon).", "r²SCAN+U+rVV10 single point with independent-particle optics (20 atoms, 60 k-points, 1 k-point for the optics, 62 empty bands, spin-polarised): 5.5 min on 16 vCPUs (Intel Xeon).", "Together these used 4.4 vCPU-hours."]}}